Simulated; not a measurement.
{"formula": "Mg2PdPt", "space_group": "Cmmm", "property": "plasma frequency and Fermi velocity", "method": {"name": "r²SCAN", "program": "The DFT code and BoltzTraP2 26.3.1", "known_error": "In our tests on 28 metals, its plasma frequencies missed the measured ones by 13% in the median and were mostly too high, most of all in the magnets Fe and FeSn, at 1.7 and 2.6 times the measured."}, "notes": ["BoltzTraP2 interpolated the bands from 1332 irreducible k-points. The sums over the Fermi surface are at 300 K, without spin–orbit coupling. The plasma frequency is Drude's, unscreened. All electrons are taken to have one mean free path λ, which isn't calculated. Correlations that make electrons heavier are left out."], "values": {"plasma_frequency_eV": 6.86, "rms_fermi_velocity_1e5_m_per_s": 11.8, "resistivity_times_mean_free_path_1e-16_ohm_m2": 12.8, "lowest_plasma_frequency_eV": 6.24, "highest_plasma_frequency_eV": 7.94, "resistivity_times_mean_free_path_along_best_axis_1e-16_ohm_m2": 9.29, "resistivity_times_mean_free_path_along_worst_axis_1e-16_ohm_m2": 15.7}, "structure": {"cell": {"a": 6.054, "b": 6.821, "c": 3.008}, "sites": [["Mg", "4e", 0.25, 0.25, 0], ["Pd", "2c", 0.5, 0, 0.5], ["Pt", "2d", 0, 0, 0.5]], "relaxed_in": "r²SCAN", "starting_structure": "a calculated one from the Open Quantum Materials Database"}, "ground_state": {"method": "r²SCAN", "program": "dft", "energy_above_hull_meV_per_atom": 0, "magnetic_order": "none"}, "notes_on_the_results": {"notes": ["The plasma frequency is 7.94 eV along b, 6.26 along a and 6.24 along c, with a root mean square of 6.86. On their own k-mesh, these sums have 0.20 states per eV and atom at the Fermi level.", "The resistivity times λ is 9.29 × 10⁻¹⁶ Ω m² along b, 15.7 along c and 15.7 along a, with a harmonic mean of 12.8."]}, "run_times": {"this_property": ["r²SCAN single point with band energies, 4 runs (4 atoms, 686 k-points): from 10 s (bands at 204 k-points) to 19 s (bands at 320 k-points) on 4 vCPUs (AMD EPYC), summing to 60 s.", "r²SCAN single point with band energies (4 atoms, 686 k-points, bands at 1,332 k-points): 9 s on 16 vCPUs (AMD EPYC).", "BoltzTraP2, band interpolation and Boltzmann transport, 3 runs (4 atoms, 4 bands): from 11 s (204 irreducible k-points) to 17 s (1,332 irreducible k-points) on 4 vCPUs (AMD EPYC), summing to 39 s.", "Together these used 9.0 vCPU-minutes."]}}